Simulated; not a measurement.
{"formula": "LuFeTeO6", "space_group": "P-31c", "property": "magnetic ordering temperature, exchange couplings and magnons", "method": {"name": "r²SCAN+U (U = 2.5 eV on Fe) fit to collinear orders' energies, with a classical Monte Carlo", "program": "The DFT code and UppASD 6.0.2", "known_error": "On oxides and fluorides with a U it was mostly too low, and came within a quarter of the measured ordering temperature for 7 of 9 in our first test but only 1 of 11 in a second, where it gave 0.1 to 2 times the measured one, and it was far too high for a ferromagnetic iodide."}, "notes": ["The couplings are from the energies of collinear orders, with the relaxed crystal held. 10 runs were made, in cells of up to 36 atoms. The k-meshes have 24 to 48 points.", "The magnons are from linear spin-wave theory without anisotropy.", "The Curie–Weiss temperature is much rougher than an ordering temperature, and can have the wrong sign where couplings compete.", "A coupling's neighbours are the number of such pairs that an atom of its first site has, on average.", "With the same couplings, quantum spins S would have mean-field and Curie–Weiss temperatures (S + 1)/S times as large as these classical ones.", "With a U the couplings and magnons may still be too strong. Classical spins order too low, which can hide that in the temperature.", "The values leave out spin–orbit coupling.", "The remaining notes are on the crystal's structure and ground state.", "In our tests on oxides, the gap in r²SCAN with a U missed measured ones by 0.5 eV on average, and was about as often too wide as too narrow.", "r²SCAN+U can choose the wrong magnetic order, or give one to a crystal that really has none."], "values": {"neel_temperature_K": 4.0, "mean_field_temperature_K": 5.3, "curie_weiss_temperature_K": -5.3, "model_keeps_the_order": true, "magnon_bandwidth_meV": 0.68, "fastest_magnon_speed_km_per_s": 0.37, "slowest_magnon_speed_km_per_s": 0.31, "mean_spins_with_what_they_induce_μB": {"Fe": 5.0}, "chief_couplings": [{"pair": "Fe–Fe", "distance_Å": 5.15, "neighbours": 6, "spins": "67% opposed", "J_meV": -0.09}, {"pair": "Fe–Fe", "distance_Å": 5.6, "neighbours": 6, "spins": "33% opposed", "J_meV": 0.04}, {"pair": "Fe–Fe", "distance_Å": 7.6, "neighbours": 6, "spins": "opposed", "J_meV": -0.19}]}, "structure": {"cell": {"a": 5.145, "c": 9.493}, "sites": [["Lu", "2b", 0, 0, 0], ["Fe", "2c", "1/3", "2/3", 0.25], ["Te", "2d", "2/3", "1/3", 0.25], ["O", "12i", 0.0146, 0.364, 0.6373]], "relaxed_in": "r²SCAN+U (U = 2.5 eV on Fe)", "starting_structure": "a guess, made by putting other elements into another crystal's structure, and relaxing or resizing it with learned potentials"}, "ground_state": {"method": "r²SCAN+U", "program": "dft", "energy_above_hull_meV_per_atom": 4, "magnetic_order": "antiferromagnetic"}, "notes_on_the_results": {"notes": ["They are fitted to E = −Σ J e·e over pairs of unit vectors, so a positive J favours parallel spins. There are 3 couplings, out to 7.6 Å, which take in those of longer bonds. The fit misses the energies by 0.00 meV per spin, where those energies span 1.4 meV per spin.", "All of one atom's couplings add up to: Fe +1.37 meV. In such a sum each counts as positive where it favours this order. In the model, parallel spins lie 1.4 meV per spin above this order, with the structure held.", "In the model this order is stable against every small turn, so no spiral, canting or other order lies lower."]}, "run_times": {"this_property": ["r²SCAN+U single point, 8 runs (36 atoms, spin-polarised): from 10 s to 41 s (both of those: 24 k-points) on 16 vCPUs, summing to 2.4 min.", "r²SCAN+U single point, 2 runs (18 atoms, 48 k-points, spin-polarised): 27 to 36 s each on 4 vCPUs (Intel Xeon).", "UppASD, classical Heisenberg Monte Carlo temperature scan with the model's ground state and spin waves (4 spins and 36 couplings per cell, supercells of some thousands of spins): 46 s on 16 vCPUs (AMD EPYC).", "Together these used 55 vCPU-minutes."]}}